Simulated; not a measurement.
{"formula": "PdCrSnO6", "space_group": "P4_2nm", "property": "dielectric response", "method": {"name": "r²SCAN finite displacements for the vibrations and the Born charges, by forces and Berry phases, and PBEsol+U (U = 2.8 eV on Cr) perturbation theory for the electronic permittivity, at 0 K, in its magnetic order", "program": "dft", "known_error": "In our tests on magnetic insulators, nearly all with a U, PBEsol's electronic permittivity on its own structures was typically 17% above the measured one (17 crystals, whose mean errors ran from 5 to 40%), and in CrN, where it stood in as it does here, both permittivities were about 35% above those of one measured film."}, "notes": ["The indices and the reflectance, at normal incidence, hold well below the gap and above the vibrations, and the polarisability is by Clausius and Mossotti's relation. A single permittivity is a mean over directions, and the single index and the reflectance follow from the mean electronic permittivity. The principal indices are listed lowest first, and the birefringence is their spread.", "Tensors have x along a and y in the plane of a and b, and a Born tensor is that of the atom at its site's listed position, with a row for each direction of the field. An element's sites are numbered in the structure's order.", "The listed frequencies are harmonic, at Γ and transverse, with each degenerate set given once. Stability away from Γ wasn't calculated.", "The static permittivity is for a cell that keeps its shape, so it leaves out any part from a piezoelectric strain.", "The values leave out spin–orbit coupling.", "The remaining notes are on the crystal's structure and ground state.", "r²SCAN can choose the wrong magnetic order, or give one to a crystal that really has none."], "caution": "Some of these results are doubtful; see the notes after them.", "structure": {"cell": {"a": 4.562, "c": 9.26}, "sites": [["Pd", "2a", 0, 0, 0], ["Cr", "2a", 0, 0, 0.3348], ["Sn", "2a", 0, 0, 0.6662], ["O", "4c", 0.185, 0.185, 0.1728], ["O", "4c", 0.1931, 0.1931, 0.4927], ["O", "4c", 0.2049, 0.2049, 0.8359]], "relaxed_in": "r²SCAN", "starting_structure": "a calculated one from the Alexandria database"}, "values": {"static_permittivity": 25.0, "electronic_permittivity": 13.3, "ionic_permittivity": 11.7, "refractive_index": 3.64, "principal_refractive_indices": [3.538, 3.538, 3.847], "birefringence": 0.309, "reflectance_below_the_gap": 0.324, "electronic_polarisability_Å3_per_formula_unit": 18.5, "static_permittivity_tensor": [[26.9, 0, 0], [0, 26.9, 0], [0, 0, 21.2]], "electronic_permittivity_tensor": [[12.5, 0, 0], [0, 12.5, 0], [0, 0, 14.8]], "born_charges_e": [{"site": "Pd", "mean": 3.33, "tensor": [[3.13, -0.81, 0], [-0.81, 3.13, 0], [0, 0, 3.72]]}, {"site": "Cr", "mean": 5.34, "tensor": [[5.36, -1.95, 0], [-1.95, 5.36, 0], [0, 0, 5.3]]}, {"site": "Sn", "mean": 4.97, "tensor": [[4.9, -0.64, 0], [-0.64, 4.9, 0], [0, 0, 5.12]]}, {"site": "O1", "mean": -2.24, "tensor": [[-1.75, -0.75, -0.44], [-0.75, -1.75, -0.44], [0.08, 0.08, -3.23]]}, {"site": "O2", "mean": -2.33, "tensor": [[-2.47, -1.4, -0.94], [-1.4, -2.47, -0.94], [-0.28, -0.28, -2.06]]}, {"site": "O3", "mean": -2.24, "tensor": [[-2.47, -1.52, -0.06], [-1.52, -2.47, -0.06], [0.19, 0.19, -1.79]]}], "infrared_active_frequencies_cm-1": [106, 161, 195, 258, 273, 281, 282, 320, 332, 369, 412, 487, 533, 542, 556, 570, 580, 593, 636, 653, 734, 746], "permittivity_that_each_adds": [0.67, 0.38, 2.04, 0.8, 1.1, 0.37, 1.29, 0.35, 0.27, 0.02, 0.81, 0.01, 1.62, 0.53, 0.08, 0.0, 0.06, 0.4, 0.06, 0.83, 0.0, 0.0], "other_optical_frequencies_cm-1": [113, 186, 206, 254, 258, 315, 321, 360, 376, 540, 604, 626, 661, 721, 759], "highest_polar_longitudinal_frequency_cm-1": 746}, "ground_state": {"method": "r²SCAN", "program": "dft", "energy_above_hull_meV_per_atom": 69, "magnetic_order": "antiferromagnetic"}, "notes_on_the_results": {"notes": ["Perturbation theory here doesn't take r²SCAN with spin, so the electronic permittivity is PBEsol+U's, on the same structure. HSE06 gave no electronic permittivity. The response to a field didn't converge with the k-points of our usual mesh, and no finer one was run. So PBEsol stood in for HSE06, with a U of 2.8 eV on Cr. In our tests PBEsol+U's value was 8 to 34% above HSE06's in seven magnets, and 81% in one with a narrow gap, so it doesn't compare well with another crystal's in HSE06.", "Of the 11.7 that the ions add to the mean permittivity, 2.04 comes from the vibration at 195 cm⁻¹ (kinetic energy 46% O, 42% Sn and 10% Pd), 1.62 from that at 533 cm⁻¹ (73% O, 13% Cr and 13% Pd) and 1.29 from that at 282 cm⁻¹ (74% O and 16% Cr). The lowest vibration that adds 0.1 or more is at 106 cm⁻¹ (74% Sn and 11% Pd), and adds 0.67. The polar vibrations' mean frequency, weighted by what each adds and taken over inverse squares, is 243 cm⁻¹.", "The lowest optical vibration's kinetic energy is 74% Sn and 11% Pd, and the highest one's 98% O.", "With so narrow a gap the electronic permittivity can be far off.", "For comparison, the crystal was relaxed again and calculated wholly in PBEsol, with a U of 2.8 eV on Cr. Its volume there is 0.1% smaller. Its gap on the k-mesh is then 0.42 eV. That gives a mean electronic permittivity of 13.88 and a static one of 25.2, with the lowest vibration at 99 cm⁻¹. That relaxation, and any run in PBEsol with phonons or Berry phases, count in this record's times, but not in its values.", "A separate calculation in HSE06, on the structure that is given, and free to go on to a finer k-mesh, gave a mean electronic permittivity of 7.37. HSE06 was usually the nearer to measurement in our tests on magnets, so this record's electronic permittivity and indices may be too high by more than its known error says. But with so narrow a gap HSE06's can be far off too.", "The remaining notes are on the crystal's structure and ground state.", "Without a U, the gap in r²SCAN of a compound with moments on an open d shell can be several times too narrow."]}, "run_times": {"this_property": ["r²SCAN finite-difference Γ-point phonons with their ground state (36 atoms, 100 k-points, spin-polarised): 19 min on 16 vCPUs (AMD EPYC).", "r²SCAN single point with Berry-phase polarisation, 22 runs (36 atoms, 6×6×6 k-mesh, spin-polarised): 34 s to 3.3 min each on 16 vCPUs (AMD EPYC), summing to 51 min.", "HSE06 single point (36 atoms, 32 k-points, spin-polarised): 93 s on 16 vCPUs (AMD EPYC).", "HSE06 DFPT permittivity and Born charges with their ground state (36 atoms, 32 k-points, spin-polarised): 70 min on 32 vCPUs (AMD EPYC).", "PBEsol+U single point, 5 runs (36 atoms, 32 k-points, spin-polarised): 24 to 46 s each on 4 vCPUs (AMD EPYC), summing to 3.0 min.", "PBEsol+U single point, 3 runs (36 atoms, spin-polarised): from 17 s to 22 s (both of those: 100 k-points) on 16 vCPUs (AMD EPYC), summing to 59 s.", "PBEsol+U search for the lowest filling of the orbitals (36 atoms, 9 k-points, spin-polarised, light settings): 97 s on 4 vCPUs (AMD EPYC).", "PBEsol+U single point with band energies, 4 runs (36 atoms, 100 k-points, spin-polarised): from 36 s (bands at 20 k-points) to 49 s (bands at 39 k-points) on 16 vCPUs (AMD EPYC), summing to 2.8 min.", "PBEsol+U DFPT permittivity and Born charges with their ground state (36 atoms, 100 k-points, further k-points of its own for the field's response, spin-polarised): 2.3 min on 16 vCPUs (AMD EPYC).", "PBEsol+U relaxation (36 atoms, 75 k-points, spin-polarised, 6 steps): 31 s on 16 vCPUs (AMD EPYC).", "PBEsol+U DFPT Γ-point phonons, permittivity and Born charges with their ground state (36 atoms, 100 k-points, further k-points of its own for the field's response, spin-polarised): 10 min on 16 vCPUs (AMD EPYC).", "Together these used 61 vCPU-hours."]}}